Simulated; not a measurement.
{"formula": "Mn(SCN)2·4H2O", "space_group": "P2_1/c", "property": "relaxed structure and formation energy", "method": {"name": "r²SCAN+rVV10", "program": "dft", "known_error": "On molecular and organic crystals with hydrogen in our tests, none with a Hubbard U, it put 14 formation energies 0.1 eV per atom below their measured enthalpies, and made volumes 5% too small, on average. Its competing phases and elements may have used any of our builds. Put on one zero, their energies agreed within 0.13 meV per atom in nine of ten, but about one magnetic run in fifty ended in another state."}, "notes": ["The hull is built from a list of measured and predicted phases of these elements, in the same method. Most of those were relaxed by a learned potential and then loosely by DFT, which in a few left the potential's cell as it was.", "In our tests the cohesive energies of 22 transition metals missed by 0.4 eV per atom on average, and a compound carries its elements' errors in proportion.", "The formation energy leaves out zero-point energy, which matters with so much hydrogen.", "The cohesive energy is relative to free atoms, and not to free molecules.", "A label such as H1 counts that element's sites, in the structure's order.", "Our list of phases has no other structure of this formula, so none was compared.", "Without a U, the gap in r²SCAN+rVV10 of a compound with moments on an open d shell can be several times too narrow.", "r²SCAN+rVV10 can choose the wrong magnetic order, or give one to a crystal that really has none."], "caution": "Some of these results are doubtful; see the notes after them.", "values": {"formation_energy_eV_per_atom": -0.701, "energy_above_hull_meV_per_atom": 144, "cohesive_energy_eV_per_atom": 4.11, "band_gap_eV": 3.05, "gap_is_direct": false, "least_direct_gap_eV": 3.08, "density_g_per_cm3": 1.76, "volume_Å3_per_atom": 12.09, "magnetic_order": "antiferromagnetic", "kind_of_order_is_decided_in_this_method": false, "net_moment_μB_per_formula_unit": 0.0, "dimensions_of_bonding": 0, "is_polar": false, "nearest_neighbours_Å": {"H–O": 0.97, "N–C": 1.17, "C–S": 1.63, "N–Mn": 2.09}, "neighbours": {"N": "1 C at 1.17 Å and 1 Mn at 2.09 Å (C–N–Mn 169°)", "H1": "1 O at 0.98 Å, facing 1 O at 1.82 Å (O–H···O 172°)", "H2 and H3": "1 O at 0.97 to 0.98 Å, facing 1 S at 2.31 to 2.34 Å (O–H···S 162 to 170°)", "H4": "1 O at 0.98 Å, facing 1 S at 2.23 Å (O–H···S 165°)", "Mn": "2 N at 2.09 Å and 4 O (2 at 2.18 and 2 at 2.28 Å) [MnN₂O₄ octahedron]", "C": "1 N at 1.17 Å and 1 S at 1.63 Å (N–C–S 178°)", "O1 and O2": "2 H at 0.97 to 0.98 Å (103 to 106° apart) and 1 Mn at 2.18 to 2.28 Å", "S": "1 C at 1.63 Å"}, "lowest_mixture_of_other_formulas": [{"formula": "NH4HCO3", "space_group": "Pccn", "share_of_atoms": 0.526, "formation_energy_eV_per_atom": -0.965, "structure_is_from": "the Materials Project"}, {"formula": "NH4CH2O2N", "space_group": "Ibam", "share_of_atoms": 0.289, "formation_energy_eV_per_atom": -0.731, "structure_is_from": "the Materials Project"}, {"formula": "MnS2", "space_group": "P-3m1", "share_of_atoms": 0.158, "formation_energy_eV_per_atom": -0.8, "structure_is_by_analogy": true}, {"formula": "C", "share_of_atoms": 0.026}], "energy_above_that_mixture_meV_per_atom": 144}, "measured": ["Measured at an unlisted temperature: a = 7.827 Å, b = 9.208 Å, c = 7.456 Å and β = 112.57° (Beagley et al., Inorganica Chimica Acta 89, 163, 1984; COD 1529609). The relaxed volume is 7.4% smaller. In the measured cell, the relaxed fractional coordinates put every atom but H within 0.20 Å of its measured place, and every H within 0.37 Å. A measured place of H is often rough, above all where it was found with X-rays, which hardly see H and put it too near the atom that it is bonded to. One C atom's nearest N in the measured crystal lies at 1.15 Å, and in the relaxed one those two lie 1.17 Å apart. Either the calculation or the measurement may be at fault, since published coordinates are often much less sure than the cell.", "Measured: volume 13.06 Å³/atom (diffraction)."], "structure": {"cell": {"a": 7.603, "b": 9.267, "c": 6.978, "beta": 110.91}, "sites": [["N", "4e", 0.1919, 0.1691, 0.1124], ["H", "4e", 0.1283, 0.693, 0.8346], ["H", "4e", 0.2031, 0.5383, 0.907], ["H", "4e", 0.2536, 0.564, 0.3152], ["H", "4e", 0.3338, 0.6306, 0.5311], ["Mn", "2a", 0, 0, 0], ["C", "4e", 0.2879, 0.2284, 0.6435], ["O", "4e", 0.0982, 0.5906, 0.809], ["O", "4e", 0.2176, 0.6251, 0.4099], ["S", "4e", 0.4226, 0.0863, 0.6807]], "relaxed_in": "r²SCAN+rVV10", "before_relaxation": {"source": "a measured one from the Crystallography Open Database", "space_group": "P2_1/c", "cell": {"a": 7.827, "b": 9.208, "c": 7.456, "beta": 112.57}, "sites": [["N", "4e", 0.1769, 0.1844, 0.1026], ["H", "4e", 0.1227, 0.7033, 0.8272], ["H", "4e", 0.1875, 0.5394, 0.8756], ["H", "4e", 0.2405, 0.5609, 0.3565], ["H", "4e", 0.3106, 0.616, 0.5289], ["Mn", "2a", 0, 0, 0], ["C", "4e", 0.2734, 0.2169, 0.6366], ["O", "4e", 0.1106, 0.5882, 0.7913], ["O", "4e", 0.2191, 0.6161, 0.4282], ["S", "4e", 0.4081, 0.0743, 0.6797]]}}, "notes_on_the_results": {"notes": ["DFT reaches this structure both by itself and after a learned potential has taken the relaxation's first steps. No distortion of lower symmetry was looked for, except any that an order of spins or orbitals brings, so the crystal may be unstable against one.", "The lowest orders that were compared lie within 1 meV per magnetic atom of each other, so in this method the crystal would order only below about 10 K, if at all, unless other pairs of spins couple more strongly.", "Its volume ends 7% smaller and its cell's c ends 6% shorter than in the measured structure from which it began. The calculation leaves out thermal and zero-point expansion.", "The strongest bonds, judged by their lengths, form separate MnC₂O₄N₂H₈S₂ groups, and the shortest contact between those is H–O at 1.82 Å. Between atoms other than H it is O–O at 2.79 Å.", "The formation energy is relative to N₂ molecules, H₂ molecules, antiferromagnetic δ-Mn (lower in r²SCAN+rVV10 than its usual form), graphite, O₂ molecules and orthorhombic S₈.", "The relaxed crystal is itself among the listed phases, one from the Materials Project, and the Materials Project or the COD lists a sample in its space group.", "The magnetic order is undecided, since the lowest states are too close to rank with confidence.", "The gap depends on the order: in r²SCAN+rVV10 and on the same k-points, another state, with a net moment of 5.0 μB per formula unit, has a gap that is 0.08 eV narrower.", "The band gap is indirect, from the zone-boundary point k = (0, 0.5, 0.5) to Γ. The least direct gap lies at a point near k = (0.07, 0.25, 0.33). Here k is in the reciprocal axes of the conventional cell."]}, "run_times": {"relaxation_and_ground_state": ["The learned potential PET-OMat, first guess at the structure, which DFT may not use (38 atoms): 14 s on 4 vCPUs (Intel Xeon).", "r²SCAN+rVV10 single point, 12 runs (spin-polarised): from 4 s (38 atoms, 16 k-points, light settings) to 21 s (76 atoms, 12 k-points, light settings) on 16 vCPUs, summing to 2.6 min.", "r²SCAN+rVV10 relaxation, 5 runs (38 atoms, spin-polarised): from 7 s (20 k-points, 2 steps) to 36 s (16 k-points, 8 steps) on 16 vCPUs, summing to 1.7 min.", "r²SCAN+rVV10 single point with band energies, 4 runs (38 atoms, 90 k-points, spin-polarised): from 16 s (bands at 9 k-points) to 57 s (bands at 106 k-points) on 16 vCPUs, summing to 2.4 min.", "Together these used 1.8 vCPU-hours."]}}